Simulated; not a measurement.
{"formula": "C15H11IO4", "space_group": "P-1", "property": "spin–orbit splittings at the band edges", "method": {"name": "r²SCAN with spin–orbit coupling", "program": "dft", "known_error": "In our tests on 11 semiconductors with no atom heavier than tellurium, r²SCAN's split-off energies were typically 5% under the measured ones (in Carrier and Wei, arXiv:cond-mat/0403409), while its gaps are usually too narrow, and its spin splittings have had only one test against measurement (Sakano et al., arXiv:1205.3005)."}, "notes": ["The bands, and so the gap, were made self-consistent with spin–orbit coupling, with no atom moved.", "The crystal has an inversion, which with time reversal keeps every level twofold, so no band's spins are split.", "Coordinates of k are in the reciprocal axes of the conventional cell.", "The remaining notes are on the crystal's structure and ground state.", "In a crystal of molecules, the gap in r²SCAN+rVV10 was typically 35 to 45% narrower than by G₀W₀ in our tests."], "values": {"r²SCAN_gap_without_the_coupling_eV": 2.93, "r²SCAN_gap_with_the_coupling_eV": 2.84, "valence_top_at": "zone-boundary point k = (0, 0, 0.5)", "conduction_bottom_at": "near k = (0.17, −0.25, 0.08)", "valence_spin_splitting_meV": 0, "valence_spin_splitting_coefficient_α_eV_Å": 0, "conduction_spin_splitting_meV": 0, "conduction_spin_splitting_coefficient_α_eV_Å": 0}, "structure": {"cell": {"a": 7.22, "b": 8.001, "c": 11.819, "alpha": 76.65, "beta": 85.29, "gamma": 83.7}, "sites": [["C", "2i", 0.0357, 0.2742, 0.4703], ["C", "2i", 0.0579, 0.2443, 0.59], ["C", "2i", 0.0695, 0.8474, 0.333], ["C", "2i", 0.1165, 0.7896, 0.5682], ["C", "2i", 0.1871, 0.753, 0.9093], ["C", "2i", 0.1837, 0.7492, 0.0269], ["C", "2i", 0.2199, 0.6136, 0.7416], ["C", "2i", 0.219, 0.9115, 0.3719], ["C", "2i", 0.2245, 0.6013, 0.8679], ["C", "2i", 0.2166, 0.5928, 0.106], ["C", "2i", 0.2416, 0.8813, 0.492], ["C", "2i", 0.2576, 0.4413, 0.0671], ["C", "2i", 0.2628, 0.445, 0.9485], ["C", "2i", 0.3148, 0.4117, 0.423], ["C", "2i", 0.3446, 1.0124, 0.287], ["H", "2i", 0.0508, 0.8721, 0.2402], ["H", "2i", 0.1724, 0.2925, 0.6224], ["H", "2i", 0.162, 0.8737, 0.8465], ["H", "2i", 0.1557, 0.8687, 0.0561], ["H", "2i", 0.21, 0.5875, 0.1987], ["H", "2i", 0.2785, 0.5028, 0.479], ["H", "2i", 0.2856, 0.3205, 0.1294], ["H", "2i", 0.3094, 0.0276, 0.195], ["H", "2i", 0.3545, 0.9307, 0.5258], ["H", "2i", 0.4008, 0.2995, 0.4687], ["H", "2i", 0.3905, 0.4721, 0.3437], ["O", "2i", 0.1301, 0.766, 0.6875], ["O", "2i", 0.15, 0.3582, 0.387], ["O", "2i", 0.2851, 0.5058, 0.6892], ["O", "2i", 0.4777, 0.0786, 0.3092], ["I", "2i", 0.3253, 0.2042, 0.9039]], "relaxed_in": "r²SCAN+rVV10", "starting_structure": "a measured one from the Crystallography Open Database"}, "ground_state": {"method": "r²SCAN+rVV10", "program": "dft", "energy_above_hull_meV_per_atom": 268, "magnetic_order": "none"}, "notes_on_the_results": {"notes": ["Without the coupling, neither edge is a threefold level that lies clear of the other bands, so no split-off energy is given.", "The remaining notes are on the crystal's structure and ground state.", "Its volume ends 6% smaller than in the measured structure from which it began. The calculation leaves out thermal and zero-point expansion."]}, "run_times": {"this_property": ["r²SCAN single point, 2 runs (62 atoms): 14 s (18 k-points) and 29 s (60 k-points) on 16 vCPUs (Intel Xeon).", "r²SCAN single point with band energies, 3 runs (62 atoms, 18 k-points): from 16 s (bands at 15 k-points) to 42 s (bands at 65 k-points) on 16 vCPUs (Intel Xeon), summing to 78 s.", "r²SCAN+SOC single point with band energies (62 atoms, 18 k-points, with a search for the band edges over many further k-points): 24 s on 16 vCPUs (AMD EPYC).", "Together these used 39 vCPU-minutes."]}}